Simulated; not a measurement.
{"formula": "Zr2Co3Ge2", "space_group": "R3m", "property": "orbital make-up of the electronic states", "method": {"name": "r²SCAN, with Löwdin's projections of the states", "program": "our DFT code", "known_error": "In our tests on 61 crystals, our DFT code and VASP agreed within 0.05 eV on a centre and 1 point on a share nine times in ten, but another choice of orbitals often changes a share by 10 to 60% of itself, and typically moves a centre by 0.1 eV, or by 0.3 for an early metal's d and 0.7 for a metal's p."}, "notes": ["Our DFT code projects the states on free atoms' orbitals, made orthogonal by Löwdin's method, and our own script averages over energy, so counts and shares are approximate.", "A shell's centre is the mean energy of the middle 80% of its filled states, over all its element's atoms, and its marks are the means around their 10% and 90% points. Its count includes its share of the bonds, so a formally empty shell has one too.", "Energies are from the Fermi level, and states are counted down to −12 eV, or −17 for Zr 4d, Ge 4s and Ge 4p. A shell may have gaps between its marks, so its centre is a mean and needn't be a level. Weight in a distant band can pull a mark far out, and the centre too.", "Densities of states are of both spins, and are converged to about 5%, except beside narrow peaks and in dips. Those at the Fermi level are averaged over about 0.1 eV, so beside a steep edge they take in its tail.", "The rest of the states lies in shells that aren't named, such as most elements' outer s, or in no orbital, as between the atoms. Most metals' empty p shells aren't projected on, so their neighbours' counts and shares take in part of that weight.", "The remaining notes are on the crystal's structure and ground state.", "r²SCAN puts the magnetic metals Cr, Fe and Co too low in energy beside many of their compounds, so one that has been made can seem unstable, most of all where that element is among its competing phases.", "r²SCAN can give a metal moments that are too large, or that the real one lacks, and can choose the wrong order."], "caution": "The crystal's structure or ground state is in some doubt; see the notes after the results.", "values": {"filled_shells": {"Zr 4d": {"electrons_per_atom": 3.2, "centre_eV": -2.7, "lower_mark_eV": -6.3, "upper_mark_eV": -0.8}, "Co 3d": {"electrons_per_atom": 7.9, "centre_eV": -1.99, "lower_mark_eV": -3.8, "upper_mark_eV": -0.9}, "Ge 4s": {"electrons_per_atom": 1.4, "centre_eV": -9.5, "lower_mark_eV": -10.4, "upper_mark_eV": -6.0}, "Ge 4p": {"electrons_per_atom": 3.2, "centre_eV": -3.6, "lower_mark_eV": -5.5, "upper_mark_eV": -1.1}}, "states_at_the_fermi_level_per_eV_per_atom": 0.59, "mean_states_per_eV_per_atom_in_ranges_from_the_fermi_level": {"−1.5 to 0 eV": 1.06, "−0.3 to 0 eV": 0.47, "0 to 0.3 eV": 0.47, "0 to 1.5 eV": 0.44}, "shares_at_the_fermi_level_percent": {"Co 3d": 56, "Zr 4d": 22, "Ge 4p": 15, "Ge 4s": 1, "the rest": 6}, "states_at_the_fermi_level_per_eV_per_atom_of_its_element": {"Zr 4d": 0.46, "Co 3d": 0.77, "Ge 4s": 0.013, "Ge 4p": 0.31}}, "structure": {"cell": {"a": 4.196, "c": 20.552}, "sites": [["Zr", "3a", 0, 0, 0], ["Zr", "3a", 0, 0, 0.4887], ["Co", "3a", 0, 0, 0.1227], ["Co", "3a", 0, 0, 0.6168], ["Co", "3a", 0, 0, 0.8721], ["Ge", "3a", 0, 0, 0.2471], ["Ge", "3a", 0, 0, 0.7434]], "relaxed_in": "r²SCAN", "starting_structure": "a calculated one from the Open Quantum Materials Database"}, "ground_state": {"method": "r²SCAN", "program": "our DFT code", "energy_above_hull_meV_per_atom": 100, "magnetic_order": "antiferromagnetic"}, "notes_on_the_results": {"notes": ["Within 1.5 eV of the Fermi level the density of states, per eV and atom and averaged over about 0.1 eV, is highest (2.17) at −1.30 eV. It stays above half of that from −2.73 to −0.93 eV, which reaches beyond those 1.5 eV. Within 1.5 eV of the Fermi level it is lowest (0.013) at +0.40 eV.", "The remaining notes are on the crystal's structure and ground state.", "In its magnetic order, a distortion strains the crystal by up to 0.5% and shifts atoms by up to 0.03 Å, which is averaged out in the structure that is given."]}, "run_times": {"this_property": ["Our DFT code, r²SCAN single point with density of states (14 atoms, 225 k-points, 1,600-point k-mesh for the density of states, spin-polarised): 5.1 min on 16 vCPUs (Intel Xeon)."]}}